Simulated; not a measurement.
{"formula": "Y", "space_group": "P6_3/mmc", "property": "the elastic constants, and the bulk, shear and Young's moduli", "method": {"name": "small strains, starting from the crystal as relaxed in PBE+D3", "program": "our DFT code", "run_in": "PBE+D3", "as_run": ["Our DFT code strained the relaxed crystal, in PBE+D3."], "in_general": "The cell is strained slightly along each independent direction, its atoms are relaxed, and the elastic constants are read from the stresses, in the ground state's own method and magnetic order. The moduli are Hill's means for a dense polycrystal at 0 K. They say how a perfect crystal gives at first, and nothing of when it yields or breaks. Our DFT code, VASP or ABINIT gives the forces and stresses, and our own scripts fit the constants to them. Outside our DFT code they also relax the atoms, and they correct VASP's stress for its cutoff."}, "notes": ["Our DFT code strained the relaxed crystal, in PBE+D3."], "values": {"bulk_modulus_in_GPa": 42, "shear_modulus_in_GPa": 27, "Young's_modulus_in_GPa": 67}, "structure": {"cell": {"a": 3.606, "c": 5.597}, "sites": [["Y", "2c", "1/3", "2/3", 0.25]], "relaxed_in": "PBE+D3", "starting_structure": "a measured one from the Crystallography Open Database"}, "notes_on_the_results": {"notes": ["Elastic constants in GPa (atoms relaxed under strains of about 2%, x along a and y in the plane of a and b): C₁₁ = 77.6, C₁₂ = 24.4, C₁₃ = 22.8, C₃₃ = 85.2, C₄₄ = 26.2.", "A polycrystal, by Hill's mean: bulk modulus 42.2 GPa, shear modulus 27.1 GPa, Young's modulus 67.0 GPa, Poisson's ratio 0.24."]}, "run_times": {"this_calculation": ["Our DFT code, PBE+D3 relaxation in a fixed cell for the elastic constants, 2 runs (2 atoms, 7,935 k-points, 1 step): 5 s each on 4 vCPUs (AMD EPYC).", "Our DFT code, PBE+D3 relaxation in a fixed cell for the elastic constants, 2 runs (2 atoms, 7,935 k-points, 3 steps): 12 to 14 s each on 16 vCPUs (AMD EPYC).", "Together these used 7.6 vCPU-minutes."]}}